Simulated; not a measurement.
{"formula": "Sc3Ru3GeP2", "space_group": "P-62m", "property": "relaxed structure and formation energy", "method": {"name": "r²SCAN", "program": "dft", "known_error": "On compounds other than oxides and halides in our tests, it missed measured formation enthalpies by 0.06 eV per atom and volumes by 1.6% on average. Its competing phases and elements may have used any of our builds. Put on one zero, their energies agreed within 0.13 meV per atom in nine of ten, but about one magnetic run in fifty ended in another state."}, "notes": ["A learned potential took the relaxation's first steps, and DFT finished it. No distortion of lower symmetry was looked for, except any that an order of spins or orbitals brings, so the crystal may be unstable against one.", "The hull is built from a list of measured and predicted phases of these elements, in the same method. Most of those were relaxed by a learned potential and then loosely by DFT, which in a few left the potential's cell as it was.", "In our tests the cohesive energies of 22 transition metals missed by 0.4 eV per atom on average, and a compound carries its elements' errors in proportion.", "The states at the Fermi level are averaged over about 0.1 eV.", "Our list of phases has no other structure of this formula, so none was compared."], "structure": {"cell": {"a": 6.602, "c": 3.665}, "sites": [["Sc", "3f", 0.4151, 0, 0], ["Ru", "3g", 0.7476, 0, 0.5], ["Ge", "1a", 0, 0, 0], ["P", "2d", "1/3", "2/3", 0.5]], "relaxed_in": "r²SCAN", "before_relaxation": {"source": "a calculated one from the Open Quantum Materials Database", "space_group": "P-62m", "cell": {"a": 6.626, "c": 3.685}, "sites": [["Sc", "3f", 0.4164, 0, 0], ["Ru", "3g", 0.7465, 0, 0.5], ["Ge", "1a", 0, 0, 0], ["P", "2d", "1/3", "2/3", 0.5]]}}, "values": {"formation_energy_eV_per_atom": -1.163, "energy_above_hull_meV_per_atom": 0, "cohesive_energy_eV_per_atom": 5.79, "band_gap_eV": 0.0, "states_at_fermi_level_per_eV_per_atom": 0.27, "unenhanced_sommerfeld_coefficient_mJ_per_K2_per_mol_of_atoms": 0.65, "density_g_per_cm3": 6.87, "volume_Å3_per_atom": 15.37, "magnetic_order": "none", "dimensions_of_bonding": 3, "is_polar": false, "nearest_neighbours_Å": {"Ru–Ge": 2.48, "Ru–P": 2.51, "Sc–P": 2.7}, "neighbours": {"Sc": "4 P at 2.70 Å, 1 Ge at 2.74 Å, 6 Ru (2 at 2.86 and 4 at 3.01 Å) and 4 Sc at 3.44 Å", "Ru": "2 Ge at 2.48 Å, 2 P at 2.51 Å, 6 Sc (2 at 2.86 and 4 at 3.01 Å) and 2 Ru at 2.89 Å", "Ge": "6 Ru at 2.48 Å and 3 Sc at 2.74 Å", "P": "3 Ru at 2.51 Å and 6 Sc at 2.70 Å [PRu₃Sc₆ tricapped trigonal prism]"}, "shortest_distances_of_other_pairs_Å": {"Ge–Ge": 3.67}, "lowest_mixture_of_other_formulas": [{"formula": "ScRuP", "space_group": "P-62m", "share_of_atoms": 0.667, "formation_energy_eV_per_atom": -1.291, "structure_is_from": "the Materials Project"}, {"formula": "ScRuGe", "space_group": "P-62m", "share_of_atoms": 0.333, "formation_energy_eV_per_atom": -0.849, "structure_is_from": "the Materials Project"}], "energy_above_that_mixture_meV_per_atom": -19}, "notes_on_the_results": {"notes": ["Through its 4 P, Sc shares edges with 6 Sc, and corners with 8 Sc (Sc–P–Sc 137°). That count leaves out Ru and Ge.", "The formation energy is relative to hcp Sc (ferromagnetic in r²SCAN, unlike the real metal; the moments lower that metal by about 40 meV per Sc atom), hcp Ru, diamond Ge and black P (measured enthalpies usually start from red P or else from white P, which lies higher).", "The relaxed crystal is itself among the listed phases, one from OQMD.", "No lower state came from starting with parallel spins."]}, "run_times": {"relaxation_and_ground_state": ["The learned potential PET-MAD, first guess at the structure, which DFT may not use (9 atoms): 16 s on 4 vCPUs (AMD EPYC).", "r²SCAN single point, 5 runs (9 atoms): from 12 s (270 k-points, light settings) to 26 s (896 k-points) on 4 vCPUs (AMD EPYC), summing to 88 s.", "r²SCAN relaxation (9 atoms, 360 k-points, 5 steps): 27 s on 4 vCPUs (AMD EPYC).", "r²SCAN relaxation (9 atoms, 896 k-points, 4 steps): 15 s on 16 vCPUs (AMD EPYC).", "r²SCAN single point with band energies (9 atoms, 396 k-points, bands at 148 k-points): 21 s on 4 vCPUs (AMD EPYC).", "Together these used 14 vCPU-minutes."]}}